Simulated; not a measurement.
{"property": "segregation of a dopant, solute or vacancy to a planar fault", "host": "Rh", "host_structure": "fcc", "fault": "intrinsic stacking fault on (1 1 1)", "guest": "Zn on a site of Rh", "series": ["Guests on sites of Rh at the intrinsic stacking fault on (1 1 1) in fcc Rh"], "definition": "A segregation energy is that of the cell with the guest at a site, less that with it at the reference, 12.1 Å from the fault's middle. A negative one means that the fault binds the guest.", "method": "r²SCAN, with plane waves and PAW, in a fixed periodic cell of 132 sites, in which the faults lie 24 Å apart and the guest 9.3 Å from its images. The learned potential PET-MAD, which knows no charge, relaxed 15 starts, with the guest or its neighbours pushed off each site. r²SCAN relaxed every atom, from each ideal site, keeping each start's symmetry. The plane waves faded out smoothly about a cutoff of 450 eV, with Gaussian smearing of 0.2 eV, and energies are taken to zero width. It was relaxed on 4×4×1 k-points, and its energy is on 7×7×2. The DFT code's search for lower electronic states ran on each final structure, on the coarser mesh, and included magnetic ones. PBEsol and RPBE repeated the main sites as single points on r²SCAN's structures, at 360 and 360 eV. The structures were scaled by 0.995 for PBEsol and 1.014 for RPBE, which brings the pure host to that functional's own volume. There is no spin–orbit coupling, and no vibration or temperature. Neighbours are listed out to 3.28 Å, or to 1.22 times the nearest one's distance if that is more.", "known_errors": "No segregation energy has been checked directly. The changes that they imply in an intrinsic fault's energy missed their check against four measured alloys of Cu and Ag, with 5 to 10% of solute: all fell, as measured, but the median error was 75% (8 mJ/m²), and the three of Cu fell too far. Wider or longer cells, or denser k-meshes, moved the energies of ten substitutional solutes in nonmagnetic elemental metals by 0.005 eV (5%) on average, and at most by 0.02. Larger cells weren't tried in compounds. A search with three times the starts and no symmetry changed one of 13 cases drawn at random, none of them an interstitial, by over 0.01 eV. That was Ni in TiN, by 0.06, which can leave its site in several directions. A metal's expansion is an estimate, corrected by the finer mesh's stress and a guessed stiffness, and can differ by 0.05 Å from its relaxed structure's.", "segregation_energy_on_the_site_nearest_the_fault's_middle_eV": {"r2SCAN": -0.161, "PBEsol": -0.156, "RPBE": -0.138}, "agreement": "The methods agree on the sign. They span 0.023, or 15% of their mean size.", "sites": [{"height_ang": -1.11, "segregation_energy_eV": {"r2SCAN": -0.161, "PBEsol": -0.156, "RPBE": -0.138}, "r2SCAN": {"without_the_guest": {"stacking": "hexagonal", "neighbours_ang": "9 Rh at 2.687, 3 Rh at 2.702", "bader_charge_e": -0.01}, "neighbours_ang": "12 Rh at 2.687", "move_off_the_site_ang": 0.01, "bader_charge_e": 0.52, "segregation_on_the_coarser_mesh_eV": -0.223}}, {"height_ang": -3.3, "segregation_energy_eV": {"r2SCAN": -0.066, "PBEsol": -0.049, "RPBE": -0.047}, "r2SCAN": {"without_the_guest": {"stacking": "cubic", "neighbours_ang": "6 Rh at 2.684, 6 Rh at 2.688", "bader_charge_e": 0.01}, "neighbours_ang": "9 Rh at 2.681, 3 Rh at 2.688", "move_off_the_site_ang": 0.01, "bader_charge_e": 0.53, "segregation_on_the_coarser_mesh_eV": -0.103}}, {"height_ang": -5.49, "segregation_energy_eV": {"r2SCAN": 0.02}, "r2SCAN": {"without_the_guest": {"stacking": "cubic", "neighbours_ang": "3 Rh at 2.683, 9 Rh at 2.688", "bader_charge_e": 0.0}, "neighbours_ang": "6 Rh at 2.684, 6 Rh at 2.690", "move_off_the_site_ang": 0.01, "bader_charge_e": 0.52, "segregation_on_the_coarser_mesh_eV": 0.006}}, {"height_ang": -9.88, "segregation_energy_eV": {"r2SCAN": -0.006}, "r2SCAN": {"without_the_guest": {"stacking": "cubic", "neighbours_ang": "12 Rh at 2.688", "bader_charge_e": 0.0}, "neighbours_ang": "6 Rh at 2.683, 6 Rh at 2.690", "move_off_the_site_ang": 0.0, "bader_charge_e": 0.52, "segregation_on_the_coarser_mesh_eV": -0.021}}, {"height_ang": 12.07, "role": "the reference", "stands_at_eV": 0.0, "r2SCAN": {"without_the_guest": {"stacking": "cubic", "neighbours_ang": "12 Rh at 2.688", "bader_charge_e": 0.0}, "neighbours_ang": "6 Rh at 2.684, 6 Rh at 2.690", "move_off_the_site_ang": 0.0, "bader_charge_e": 0.52}}], "change_in_the_fault's_energy_for_each_percent_of_those_sites_mJ_per_m2": {"about": "It's an estimate for dilute guests spread at random, with no segregation. One part sums the energies on the 6 atomic planes of Rh nearest the fault, and is uncertain by about 0.9, from the reference alone. The other is from the fault's own stress, as each per cent changes the lattice by −0.006%, taken as alike along all axes.", "r2SCAN": -10.5, "its_parts": {"from_the_sites": -10.6, "from_the_lattice": 0.1}}, "relaxation_volume_at_the_reference_from_the_cell's_pressure_r2SCAN_ang3": -0.2, "clean_fault_r2SCAN": {"energy_mJ_per_m2": 248, "expansion_along_the_normal_ang": 0.0, "volume_for_each_site_ang3": 13.73}, "perfect_crystal_r2SCAN": {"space_group": "Fm-3m (225)", "unstrained_cell_to_which_the_indices_refer": {"a_ang": 3.801, "b_ang": 3.801, "c_ang": 3.801, "alpha": 90.0, "beta": 90.0, "gamma": 90.0}, "bulk_modulus_at_fixed_shape_and_sites_GPa": 281}, "structures_r2SCAN": {"about": "The atoms are those nearest the guest, in Å from it, with z along the fault's normal.", "cell_ang": [[8.063, -4.655, 0.0], [0.0, 9.311, 0.0], [0.0, 0.0, 24.144]], "at_a_height_of_-1.11_ang": ["Zn 0.000 0.000 0.000", "Rh 1.337 2.329 -0.006", "Rh 2.686 -0.006 -0.006", "Rh -1.348 -2.323 -0.006", "Rh 1.348 -2.323 -0.006", "Rh -2.686 -0.006 -0.006", "Rh -1.337 2.329 -0.006", "Rh 1.342 0.775 -2.195", "Rh 0.000 -1.550 -2.195", "Rh -1.342 0.775 -2.195", "Rh 1.345 0.776 2.194", "Rh 0.000 -1.553 2.194", "Rh -1.345 0.776 2.194", "Rh -2.681 -1.548 -2.193", "Rh 2.681 -1.548 -2.193", "Rh 0.000 3.096 -2.193", "Rh -2.688 -1.552 2.201", "Rh 2.688 -1.552 2.201", "Rh 0.000 3.104 2.201", "Rh 0.000 0.000 4.374", "Rh -1.343 -0.776 -4.386", "Rh 0.000 1.551 -4.386", "Rh 1.343 -0.776 -4.386", "Rh 2.688 3.100 -2.193", "Rh 4.029 0.778 -2.193", "Rh -1.341 -3.878 -2.193", "Rh 1.341 -3.878 -2.193", "Rh -4.029 0.778 -2.193", "Rh -2.688 3.100 -2.193", "Rh 4.031 2.327 -0.004"], "at_the_reference": ["Zn 0.000 0.000 0.000", "Rh 1.342 2.325 0.000", "Rh 2.684 0.000 0.000", "Rh -1.342 -2.325 0.000", "Rh 1.342 -2.325 0.000", "Rh -2.684 0.000 0.000", "Rh -1.342 2.325 0.000", "Rh 1.343 0.775 -2.199", "Rh -1.343 -0.775 2.199", "Rh 1.343 -0.775 2.199", "Rh 0.000 -1.550 -2.199", "Rh 0.000 1.550 2.199", "Rh -1.343 0.775 -2.199", "Rh 2.682 1.548 2.189", "Rh -2.682 -1.548 -2.189", "Rh 0.000 -3.097 2.189", "Rh 2.682 -1.548 -2.189", "Rh -2.682 1.548 2.189", "Rh 0.000 3.097 -2.189", "Rh 1.343 0.775 4.390", "Rh -4.031 -0.780 2.192", "Rh 2.691 3.101 -2.192", "Rh -2.691 -3.101 2.192", "Rh 4.031 0.780 -2.192", "Rh 4.032 2.328 0.000", "Rh -1.343 -0.775 -4.390", "Rh -1.340 -3.881 -2.192", "Rh 0.000 -1.551 4.390", "Rh 1.343 -0.775 -4.390", "Rh 0.000 4.655 0.000"]}, "run_times": ["r²SCAN relaxation of the perfect crystal, in the DFT code (1 atoms): 13 s on 8 vCPUs (AMD EPYC).", "r²SCAN relaxation of a fault, with single points of it and of the perfect crystal, in the DFT code (11 atoms): 267 s on 16 vCPUs (AMD EPYC).", "a search of a guest's sites and forms on the learned potential PET-MAD (132 atoms): 42 s on 16 vCPUs (Intel Xeon).", "r²SCAN runs of the wide cell without a guest, in the DFT code, 2 runs (132 atoms): 107 to 260 s each on 16 vCPUs (AMD EPYC, Intel Xeon).", "r²SCAN relaxation and single point of a guest at one site, in the DFT code, 5 runs (132 atoms): 1,125 to 2,059 s each on 16 vCPUs (AMD EPYC, Intel Xeon).", "PBEsol search for the perfect crystal's volume, in the DFT code (1 atoms): 7 s on 8 vCPUs (AMD EPYC).", "PBEsol single points on r²SCAN's structures, in the DFT code, 3 runs (132 atoms): 293 to 817 s each on 16 vCPUs (AMD EPYC).", "RPBE search for the perfect crystal's volume, in the DFT code (1 atoms): 8 s on 8 vCPUs (AMD EPYC).", "RPBE single points on r²SCAN's structures, in the DFT code, 3 runs (132 atoms): 392 to 1,434 s each on 16 vCPUs (AMD EPYC, Intel Xeon)."]}